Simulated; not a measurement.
{"formula": "K3Pm2SmTe6", "space_group": "C2/m", "property": "band gap", "method": {"name": "HSE06, without phonons or spin–orbit coupling, but for the values that name the coupling", "program": "our DFT code", "known_error": "In our tests on six semiconductors with 4f electrons in the core, HSE06's gap was narrower than the measured one, mostly an edge of absorption, by 0.35 eV on average and by up to 0.6."}, "notes": ["HSE06's band edges were sought on its k-mesh, at points where the ground state's bands lie at or near their edges, and where its own levels pointed to a narrower gap. So a place that symmetry doesn't fix is usually taken from those bands, and is only rough.", "Real 4f levels can lie within the gap, and absorb light below it.", "Coordinates of k are in the reciprocal axes of the conventional cell.", "The remaining notes are on the crystal's structure and ground state.", "Pm and Sm are calculated as trivalent, with their 4f electrons held in the core, so those moments and levels are left out. Their PAW files are pslibrary's, regenerated with an added f projector that was set by agreement with VASP.", "Sm's empty 4f level may really lie below the conduction band, and narrow the gap.", "The ground state's values with spin–orbit coupling are our DFT code's without it, plus the changes that VASP finds in r²SCAN, since our DFT code can't add it with our PAW files that hold 4f electrons in the core."], "caution": "The crystal's structure or ground state is in some doubt; see the notes after the results.", "structure": {"cell": {"a": 7.875, "b": 13.64, "c": 8.523, "beta": 107.94}, "sites": [["K", "2a", 0, 0, 0], ["K", "4g", 0, 0.3329, 0], ["Pm", "4h", 0, 0.1666, 0.5], ["Sm", "2d", 0, 0.5, 0.5], ["Te", "4i", 0.2404, 0, 0.7167], ["Te", "8j", 0.2381, 0.334, 0.7166]], "relaxed_in": "r²SCAN+rVV10", "starting_structure": "a calculated one from the Alexandria database"}, "values": {"band_gap_eV": 1.86, "gap_type": "indirect", "valence_top_at": "Γ", "conduction_bottom_at": "zone-boundary point k = (0.5, 0.5, −0.5)", "least_direct_gap_eV": 2.46, "least_direct_gap_at": "near k = (0, 0.84, 0)", "band_gap_with_spin_orbit_eV": 1.57, "least_direct_gap_with_spin_orbit_eV": 2.34}, "ground_state": {"method": "r²SCAN+rVV10", "program": "our DFT code", "energy_above_hull_meV_per_atom": 0, "band_gap_eV": 1.5, "band_gap_with_spin_orbit_eV": 1.2, "magnetic_order_without_4f_moments": "none"}, "notes_on_the_results": {"notes": ["The gap with spin–orbit coupling is HSE06's, less the 0.29 eV that the coupling takes from the gap in VASP's r²SCAN on this structure. That is only an estimate, and may be too wide, since VASP's band edges weren't searched for. The least direct gap with it is estimated in the same way. The coupling can't be added in our DFT code, since our PAW files with 4f electrons in the core are only scalar-relativistic.", "The remaining notes are on the crystal's structure and ground state.", "The ground state's band edges weren't searched for again with spin–orbit coupling, so its gap with that may be too wide."]}, "run_times": {"this_property": ["Our DFT code, HSE06 single point with band energies (12 atoms, 36 k-points, bands at 5 k-points): 2.7 min on 32 vCPUs (Intel Xeon)."]}}